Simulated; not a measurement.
{"formula": "Ca2ZrRuO6", "space_group": "P2_1/c", "property": "plasma frequency and Fermi velocity", "method": {"name": "r²SCAN", "program": "The DFT code and BoltzTraP2 26.3.1", "known_error": "In our tests on 28 metals, its plasma frequencies missed the measured ones by 13% in the median and were mostly too high, most of all in the magnets Fe and FeSn, at 1.7 and 2.6 times the measured."}, "notes": ["BoltzTraP2 interpolated the bands from 638 irreducible k-points. The sums over the Fermi surface are at 300 K, without spin–orbit coupling. The plasma frequency is Drude's, unscreened. All electrons are taken to have one mean free path λ, which isn't calculated. Correlations that make electrons heavier are left out.", "These are the figures of the magnetic order that is given, and can change much with that order.", "The remaining notes are on the crystal's structure and ground state.", "Without a U, r²SCAN can turn an insulating oxide or halide with moments into a metal.", "r²SCAN can give a metal moments that are too large, or that the real one lacks, and can choose the wrong order."], "caution": "Some of these results are doubtful; see the notes after them.", "structure": {"cell": {"a": 5.487, "b": 5.652, "c": 9.482, "beta": 124.36}, "sites": [["Ca", "4e", 0.2682, 0.0554, 0.7527], ["Zr", "2a", 0, 0, 0], ["Ru", "2d", 0.5, 0, 0.5], ["O", "4e", 0.1595, 0.029, 0.2572], ["O", "4e", 0.2564, 0.6982, 0.0492], ["O", "4e", 0.3543, 0.2066, 0.0509]], "relaxed_in": "r²SCAN", "starting_structure": "a calculated one from the Alexandria database"}, "values": {"plasma_frequency_eV": 0.54, "rms_fermi_velocity_1e5_m_per_s": 1.18, "resistivity_times_mean_free_path_1e-16_ohm_m2": 239, "lowest_plasma_frequency_eV": 0.49, "highest_plasma_frequency_eV": 0.58, "resistivity_times_mean_free_path_along_best_axis_1e-16_ohm_m2": 197, "resistivity_times_mean_free_path_along_worst_axis_1e-16_ohm_m2": 321, "spin_polarisation_of_current_percent": -100}, "ground_state": {"method": "r²SCAN", "program": "dft", "energy_above_hull_meV_per_atom": 21, "magnetic_order": "ferromagnetic"}, "notes_on_the_results": {"notes": ["The plasma frequency is 0.58 eV along b, 0.53 at 7° from c and 0.49 at 7° from the normal to the bc plane, with a root mean square of 0.54.", "The resistivity times λ is 197 × 10⁻¹⁶ Ω m² along b, 231 at 15° from the normal to the ab plane and 321 at 15° from a, with a harmonic mean of 239.", "The mean plasma frequency is 0.00 eV for the majority spin and 0.54 eV for the minority spin, which add in squares. In these sums the two spins have 0.00 and 0.10 states per eV and atom. With one relaxation time, the current's spin polarisation is 100%, in favour of the minority spin.", "In this method it has few carriers, whose number rests on a slight overlap of the bands, so these figures are only rough.", "The remaining notes are on the crystal's structure and ground state.", "The ground state leaves out spin–orbit coupling, which is strong on Ru, and can change or remove the moments, and with them the order and any gap."]}, "run_times": {"this_property": ["r²SCAN single point with band energies, 6 runs (20 atoms, 512 k-points, spin-polarised): from 61 s (bands at 90 k-points) to 2.7 min (bands at 319 k-points) on 16 vCPUs, summing to 11 min.", "BoltzTraP2, band interpolation and Boltzmann transport, 3 runs (20 atoms, 6 bands): from 3 s (90 irreducible k-points) to 3 s (638 irreducible k-points) on 4 vCPUs (AMD EPYC), summing to 9 s.", "Together these used 2.9 vCPU-hours."]}}